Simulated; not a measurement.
{"formula": "Ta2FePtSn2", "space_group": "I-42d", "property": "point defect", "of": {"defect": "Pt vacancy"}, "method": {"name": "DD-RSH-CAM supercell at one k-point, with the atoms held where r²SCAN left them after a search in PBEsol, and corrected for its size", "program": "VASP 6.6.1, with our DFT code for the band gap and the permittivities, and pydefect 0.10.1 for the correction"}, "notes": ["Charges from +2 to −4 were calculated, in a supercell of 60 atoms whose images lie 11.4 Å apart. There, at one mean-value k-point, away from Γ, VASP relaxed 15 defect structures with PBEsol, and then, with r²SCAN, the best at each charge that the defect held. A relaxation stops, often at its first step in the second functional, once it is predicted to gain under 4 meV more in the first or 8 meV in the second, and that gain is counted. One that runs out of steps may have up to 50 meV left. The size correction (after Kumagai and Oba) uses a static permittivity of 31 to 32 by axis.", "The remaining notes are on the crystal's structure and ground state.", "r²SCAN puts the magnetic metals Cr, Fe and Co too low in energy beside many of their compounds, so one that has been made can seem unstable, most of all where that element is among its competing phases.", "In an intermetallic compound, boride, carbide or silicide of a transition metal, the gap in r²SCAN can be too wide as well as too narrow."], "caution": "Some of these results are doubtful; see the notes after them.", "values": {"host_band_gap_eV": 1.12, "stable_charges": null, "transition_levels": null}, "structure": {"cell": {"a": 6.107, "c": 12.094}, "sites": [["Ta", "8d", 0.2348, 0.25, 0.125], ["Fe", "4a", 0, 0, 0], ["Pt", "4b", 0, 0, 0.5], ["Sn", "8d", 0.7638, 0.25, 0.125]], "relaxed_in": "r²SCAN", "starting_structure": "a calculated one from the Open Quantum Materials Database"}, "ground_state": {"method": "r²SCAN", "program": "our DFT code", "energy_above_hull_meV_per_atom": 9, "magnetic_order": "none"}, "notes_on_the_results": {"notes": ["VASP then ran DD-RSH-CAM on six of the defect's structures and on the perfect cell, with the atoms held. Those are the states that were stable in r²SCAN or might become so, and the hybrid hasn't tested any other charge. The valence-band top is the perfect cell's highest level, moved by r²SCAN's step from its k-point to the true top, and the gap of 1.1 eV is DD-RSH-CAM's by our DFT code. These values leave out spin–orbit coupling, which narrows the ground state's gap by 0.05 eV. DD-RSH-CAM's share of exact exchange falls from 100% at short range to 5% at long range, which is the inverse of the crystal's electronic permittivity, and is half way between at 0.3 Å. Where a band edge is made of d levels whose shell isn't full, DD-RSH-CAM's gap can be far too wide: by 1 to 3 eV in the monoxides from MnO to NiO (Liu et al., 2020, J. Phys.: Condens. Matter 32, 015502). In our tests it is 0.7 eV too wide in TiO₂, whose shell is empty, and in LiCoO₂, whose cobalt has no moment, it is 6.5 eV where HSE06 gives 4.2.", "A charge of +2 or −4 isn't counted, since its last carriers may belong to the host, and stay near the defect only in so small a cell. But it may be a real state of the defect.", "As the Fermi level rises through the gap, the defect's charge seems to go from +2 to 0, then −4. (+2/0) isn't settled, and came out 0.08 eV above the valence-band top and 1.04 eV below the conduction-band bottom. It takes more than one electron at once, and there the charge +1 lies at most 0.08 eV higher (which is what a free hole adds to the charge of 0), so the size of any negative U isn't known. (0/−4) isn't settled: at a charge of −1, a further hole may well be held like the one before it, but this method can't show by how much. The charge of 0 may not be stable at all, since the state at a charge of −3 may lie lower.", "Counting from the valence-band top, the study from r²SCAN's energies, in HSE06's gap of 1.4 eV, has (0/−2) at 1.21 eV. That puts (0/−2) 0.20 eV below HSE06's conduction-band bottom. Not all of that study's levels are settled.", "At a charge of 0, its 4 nearest Ta (at first 2.69 Å away) move about 0.05 Å inwards, and its 4 nearest Sn (at first 2.69 Å away) move about 0.2 Å inwards. At a charge of +2, its 4 nearest Ta (at first 2.69 Å away) move about 0.05 Å inwards, and its 4 nearest Sn (at first 2.69 Å away) move about 0.15 Å inwards. At a charge of −4, its 4 nearest Ta (at first 2.69 Å away) move about 0.2 Å inwards, and its 4 nearest Sn (at first 2.69 Å away) move about 0.15 Å inwards.", "In DD-RSH-CAM some of the charge is in a band at a charge of −1, −2 and −3, so those are left out.", "At a charge of +2, DD-RSH-CAM leaves a force of 0.7 eV/Å, net of any in the perfect cell, on an atom, so that state might gain up to some tenths of an eV by relaxing. At a charge of −4 a carrier has a wide orbital, which in so small a cell gains up to 0.10 eV too much by exchange with itself, so it may be bound that much less.", "This method has missed carriers that trap themselves on low-spin Co in its oxides, so it may miss one on Fe and Pt here, and a level near a band edge may in truth be deeper. That near the valence-band top, and at so high a charge, (+2/0) may not lie in the gap at all, given the error of the correction for the cell's size.", "These further numbers aren't settled. States at a charge of −1, −2 and −3 aren't counted, since some of the charge is in a band. If they are counted, then by DD-RSH-CAM's own states, at +2, 0, −1, −2, −3 and −4, (−1/−2) lies 0.50 eV below the conduction-band bottom, (−2/−3) lies 0.09 eV below the conduction-band bottom and (−3/−4) lies 17.50 eV inside the conduction band. A level so far inside a band says little of the defect, since one of its two states is then far from the lowest at its charge. The energy of so spread an electron depends on the cell. At its one k-point, the perfect crystal's lowest empty level lies 0.00 eV above the conduction-band bottom, and the electron gains up to 0.10 eV by exchange with itself.", "In r²SCAN another spin lay about as low at a charge of −2. The hybrid wasn't run with that spin, so such a charge may be more stable than it seems here.", "The remaining notes are on the crystal's structure and ground state.", "The crystal lies 9 meV per atom above another structure of this formula, one from our own calculations in space group R3m."], "on_the_method": {"known_error": "This sort of defect wasn't checked systematically, but donors' levels deeper than 0.1 eV were 0.4 eV from measured ones on average, and anion vacancies' 0.2 eV."}}, "run_times": {"this_property": ["Our DFT code, r²SCAN DFPT permittivity and Born charges with their ground state (12 atoms, 5×5×5 k-mesh, further k-points of its own for the field's response): 36 s on 16 vCPUs (AMD EPYC).", "Our DFT code, RPA@r²SCAN dielectric matrix at one q-point with its ground state (12 atoms, 4 k-points, 941 empty bands, 150 eV screening cutoff): 54 s on 16 vCPUs (Intel Xeon).", "Our DFT code, DD-RSH-CAM single point (12 atoms, 75 k-points): 2.3 min on 16 vCPUs (Intel Xeon).", "Our DFT code, DD-RSH-CAM's screened stand-in single point with band energies (12 atoms, 75 k-points, bands at 3 k-points): 1.7 min on 16 vCPUs (AMD EPYC).", "Our DFT code, r²SCAN single point (12 atoms, 75 k-points): 12 s on 4 vCPUs (AMD EPYC).", "Our DFT code, HSE06 single point with band energies (12 atoms, 75 k-points, bands at 3 k-points): 88 s on 16 vCPUs (AMD EPYC).", "Our DFT code, r²SCAN single point with band energies (12 atoms, 75 k-points, bands at 4 k-points): 9 s on 4 vCPUs (AMD EPYC).", "Our DFT code, r²SCAN DFPT Γ-point phonons, permittivity and Born charges with their ground state (12 atoms, 5×5×5 k-mesh, further k-points of its own for the field's response): 99 s on 16 vCPUs (AMD EPYC).", "pydefect, finite-size charge corrections, 24 runs: 2 to 3 s each on 4 vCPUs, summing to 52 s.", "Its runs, timed or not, include those on the perfect crystal, and the semilocal search for the defect's structures."]}}